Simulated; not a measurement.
{"formula": "Ti5In2Ga", "space_group": "I4/mmm", "property": "a calculation that gave no result", "of": {"calculation": "magnetocrystalline anisotropy", "settings": {"functional": "r2SCAN", "self-consistent": false}}, "method": {"name": "magnetocrystalline anisotropy, for the crystal as relaxed in r²SCAN", "program": "dft"}, "notes": ["The remaining notes are on the crystal's structure and ground state.", "r²SCAN can give a metal moments that are too large, or that the real one lacks, and can choose the wrong order."], "caution": "The crystal's structure or ground state is in some doubt; see the notes after the results.", "structure": {"cell": {"a": 4.092, "c": 17.007}, "sites": [["Ti", "2a", 0, 0, 0], ["Ti", "8g", 0, 0.5, 0.1168], ["In", "4e", 0, 0, 0.2492], ["Ga", "2b", 0, 0, 0.5]], "relaxed_in": "r²SCAN", "starting_structure": "a calculated one from the Alexandria database"}, "ground_state": {"method": "r²SCAN", "program": "dft", "energy_above_hull_meV_per_atom": 35, "magnetic_order": "antiferromagnetic", "kind_of_order_is_decided_in_this_method": false}, "notes_on_the_results": {"notes": ["The anisotropy is not settled, since the spins' response to spin–orbit coupling could not be solved.", "The remaining notes are on the crystal's structure and ground state.", "The magnetic order is undecided, since the lowest states are too close to rank with confidence."]}, "run_times": {"this_calculation": ["r²SCAN single point with force-theorem magnetic anisotropy, stopped by an error, 2 runs (16 atoms, 243 k-points, spin-polarised): 2.1 to 2.7 min each on 16 vCPUs (AMD EPYC)."]}}